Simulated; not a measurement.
{"formula": "(NH4)2Fe3(P2O7)2·2H2O", "space_group": "P2_1/c", "property": "electric field gradients and quadrupole couplings", "method": {"name": "r²SCAN+U+rVV10 (U = 2.5 eV on Fe)", "program": "dft", "known_error": "In our tests on 74 crystals, none a known magnet or with a U, 83 quadrupole couplings lay typically 10% from the measured ones, but small ones can be far off, and in four salts with nearly degenerate d orbitals Fe's Mössbauer splittings were mostly 1.6 to 3 times too large."}, "notes": ["The gradients are for atoms at rest. Vzz is the tensor's principal value of largest size. A coupling is the size of eQVzz/h, for the isotope's tabulated quadrupole moment Q (Stone, IAEA, INDC(NDS)-0833, 2021). A site's number counts its element's sites in the structure's order.", "The gradients are those of the magnetic state, whose order, uneven filling of the orbitals or slight distortion can give a site a gradient or an asymmetry that the structure's symmetry forbids. Where it makes a site's atoms differ, the largest is given. An NQR line leaves out the hyperfine field of that order, which would split it.", "Our tests had no ²H, and no ¹⁴N in a molecule. Where water or a CH₃, NH₃ or NH₄ group turns, a measured coupling is an average, and can be far smaller.", "The remaining notes are on the crystal's structure and ground state.", "In our tests on oxides, the gap in r²SCAN with a U missed measured ones by 0.5 eV on average, and was about as often too wide as too narrow.", "r²SCAN+U+rVV10 can choose the wrong magnetic order, or give one to a crystal that really has none."], "caution": "Some of these results are doubtful; see the notes after them.", "structure": {"cell": {"a": 9.271, "b": 8.104, "c": 9.377, "beta": 99.44}, "sites": [["N", "4e", 0.4352, 0.2309, 0.0187], ["H", "4e", 0.2166, 0.0253, 0.7409], ["H", "4e", 0.3738, 0.5123, 0.2043], ["H", "4e", 0.3514, 0.1964, 0.5401], ["H", "4e", 0.4374, 0.1223, 0.0783], ["H", "4e", 0.4243, 0.203, 0.9115], ["H", "4e", 0.4637, 0.7113, 0.9476], ["Fe", "2a", 0, 0, 0], ["Fe", "4e", 0.1338, 0.6384, 0.9984], ["P", "4e", 0.0964, 0.2031, 0.2895], ["P", "4e", 0.3015, 0.5558, 0.7346], ["O", "4e", 0.003, 0.2088, 0.1396], ["O", "4e", 0.0394, 0.0784, 0.3876], ["O", "4e", 0.1278, 0.1297, 0.8605], ["O", "4e", 0.189, 0.6207, 0.6104], ["O", "4e", 0.2538, 0.1348, 0.2618], ["O", "4e", 0.2695, 0.507, 0.1617], ["O", "4e", 0.3008, 0.6474, 0.8758], ["O", "4e", 0.4542, 0.5386, 0.6991]], "relaxed_in": "r²SCAN+U+rVV10 (U = 2.5 eV on Fe)", "starting_structure": "a measured one from the Crystallography Open Database"}, "values": {"sites": {"N": {"Vzz_1e21_V_per_m2": 1.52, "asymmetry": 0.89, "Vzz_axis": "at 25° to the line to its nearest atom, an H", "isotope": "14N", "quadrupole_coupling_size_MHz": 0.749, "highest_NQR_line_MHz": 0.729}, "H1": {"Vzz_1e21_V_per_m2": 3.05, "asymmetry": 0.13, "isotope": "2H", "quadrupole_coupling_size_MHz": 0.21, "highest_NQR_line_MHz": 0.165}, "H2": {"Vzz_1e21_V_per_m2": 3.26, "asymmetry": 0.13, "isotope": "2H", "quadrupole_coupling_size_MHz": 0.226, "highest_NQR_line_MHz": 0.177}, "H3": {"Vzz_1e21_V_per_m2": 3.24, "asymmetry": 0.02, "isotope": "2H", "quadrupole_coupling_size_MHz": 0.224, "highest_NQR_line_MHz": 0.169}, "H4": {"Vzz_1e21_V_per_m2": 2.39, "asymmetry": 0.04, "isotope": "2H", "quadrupole_coupling_size_MHz": 0.165, "highest_NQR_line_MHz": 0.126}, "H5": {"Vzz_1e21_V_per_m2": 3.3, "asymmetry": 0.02, "isotope": "2H", "quadrupole_coupling_size_MHz": 0.228, "highest_NQR_line_MHz": 0.172}, "H6": {"Vzz_1e21_V_per_m2": 2.2, "asymmetry": 0.04, "isotope": "2H", "quadrupole_coupling_size_MHz": 0.152, "highest_NQR_line_MHz": 0.115}, "Fe1": {"Vzz_1e21_V_per_m2": 21.7, "asymmetry": 0.09}, "Fe2": {"Vzz_1e21_V_per_m2": 19.4, "asymmetry": 0.26}, "P1": {"Vzz_1e21_V_per_m2": 5.76, "asymmetry": 0.13}, "P2": {"Vzz_1e21_V_per_m2": 6.65, "asymmetry": 0.13}, "O1": {"Vzz_1e21_V_per_m2": 9.13, "asymmetry": 0.48, "isotope": "17O", "quadrupole_coupling_size_MHz": 5.65, "highest_NQR_line_MHz": 1.63}, "O2": {"Vzz_1e21_V_per_m2": 8.22, "asymmetry": 0.63, "isotope": "17O", "quadrupole_coupling_size_MHz": 5.09, "highest_NQR_line_MHz": 1.43}, "O3": {"Vzz_1e21_V_per_m2": 8.63, "asymmetry": 0.42, "isotope": "17O", "quadrupole_coupling_size_MHz": 5.34, "highest_NQR_line_MHz": 1.55}, "O4": {"Vzz_1e21_V_per_m2": 9.06, "asymmetry": 0.46, "isotope": "17O", "quadrupole_coupling_size_MHz": 5.61, "highest_NQR_line_MHz": 1.62}, "O5": {"Vzz_1e21_V_per_m2": 12.7, "asymmetry": 0.54, "isotope": "17O", "quadrupole_coupling_size_MHz": 7.85, "highest_NQR_line_MHz": 2.24}, "O6": {"Vzz_1e21_V_per_m2": -13.2, "asymmetry": 0.68, "isotope": "17O", "quadrupole_coupling_size_MHz": 8.18, "highest_NQR_line_MHz": 2.28}, "O7": {"Vzz_1e21_V_per_m2": 8.34, "asymmetry": 0.36, "isotope": "17O", "quadrupole_coupling_size_MHz": 5.16, "highest_NQR_line_MHz": 1.51}, "O8": {"Vzz_1e21_V_per_m2": 8.15, "asymmetry": 0.13, "isotope": "17O", "quadrupole_coupling_size_MHz": 5.05, "highest_NQR_line_MHz": 1.51}}}, "ground_state": {"method": "r²SCAN+U+rVV10", "program": "dft", "energy_above_hull_meV_per_atom": 0, "magnetic_order": "antiferromagnetic"}, "notes_on_the_results": {"notes": ["By Löwdin's projections, N's p orbital along the axis of Vzz holds 1.38 electrons, and the two across it 1.43 each on average. These counts move charge from anions to cations, so they compare only between sites with like neighbours, and to about 0.03 electron. In our tests an imbalance of under 0.2 electron followed the gradient poorly.", "Where the asymmetry is near 1, Vzz's sign and axis say little.", "The remaining notes are on the crystal's structure and ground state.", "The electrons with a U may settle in several states, and this is the lowest that a search found in this cell."]}, "run_times": {"this_property": ["r²SCAN+U+rVV10 single point with electric field gradients (74 atoms, 54 k-points, spin-polarised): 2.3 min on 16 vCPUs (AMD EPYC).", "r²SCAN+U+rVV10 single point (74 atoms, 54 k-points, spin-polarised): 3.6 min on 16 vCPUs (AMD EPYC).", "Together these used 94 vCPU-minutes."]}}